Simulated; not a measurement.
{"formula": "ScHfZn2", "space_group": "P4/mmm", "property": "relaxed structure and formation energy", "method": {"name": "r²SCAN", "program": "dft", "known_error": "On alloys and other crystals with few anions or none in our tests, it missed measured formation enthalpies by 0.05 eV per atom and volumes by 1.5% on average. Its competing phases and elements may have used any of our builds. Put on one zero, their energies agreed within 0.13 meV per atom in nine of ten, but about one magnetic run in fifty ended in another state."}, "notes": ["A learned potential took the relaxation's first steps, and DFT finished it. No distortion of lower symmetry was looked for, except any that an order of spins or orbitals brings, so the crystal may be unstable against one.", "In our tests the cohesive energies of 22 transition metals missed by 0.4 eV per atom on average, and a compound carries its elements' errors in proportion.", "The states at the Fermi level are averaged over about 0.1 eV.", "The formation energy is relative to hcp Sc (ferromagnetic in r²SCAN, unlike the real metal; the moments lower that metal by about 40 meV per Sc atom), hcp Hf and hcp Zn.", "Our list of phases has no other structure of this formula, so none was compared."], "structure": {"cell": {"a": 3.279, "c": 6.702}, "sites": [["Sc", "1a", 0, 0, 0], ["Hf", "1b", 0, 0, 0.5], ["Zn", "2h", 0.5, 0.5, 0.2498]], "relaxed_in": "r²SCAN", "before_relaxation": {"source": "a calculated one from the Alexandria database", "space_group": "P4/mmm", "cell": {"a": 3.296, "c": 6.76}, "sites": [["Sc", "1a", 0, 0, 0], ["Hf", "1b", 0, 0, 0.5], ["Zn", "2h", 0.5, 0.5, 0.2495]]}}, "values": {"formation_energy_eV_per_atom": -0.312, "energy_above_hull_meV_per_atom": 18, "cohesive_energy_eV_per_atom": 3.65, "band_gap_eV": 0.0, "states_at_fermi_level_per_eV_per_atom": 0.61, "unenhanced_sommerfeld_coefficient_mJ_per_K2_per_mol_of_atoms": 1.44, "density_g_per_cm3": 8.16, "volume_Å3_per_atom": 18.01, "magnetic_order": "antiferromagnetic", "kind_of_order_is_decided_in_this_method": true, "net_moment_μB_per_formula_unit": 0.0, "formation_energy_with_spin_orbit_eV_per_atom": -0.312, "band_gap_with_spin_orbit_eV": 0.0, "states_at_fermi_level_with_spin_orbit_per_eV_per_atom": 0.62, "dimensions_of_bonding": 3, "is_polar": false, "nearest_neighbours_Å": {"Hf–Zn": 2.86, "Sc–Zn": 2.86}, "neighbours": {"Sc": "8 Zn at 2.86 Å, 4 Sc at 3.28 Å and 2 Hf at 3.35 Å", "Hf": "8 Zn at 2.86 Å, 4 Hf at 3.28 Å and 2 Sc at 3.35 Å", "Zn": "4 Sc at 2.86 Å, 4 Hf at 2.86 Å and 6 Zn (4 at 3.28 and 2 at 3.35 Å)"}, "lowest_mixture_of_other_formulas": [{"formula": "Hf2Zn", "space_group": "I4/mmm", "share_of_atoms": 0.375, "formation_energy_eV_per_atom": -0.202, "structure_is_from": "the Materials Project"}, {"formula": "ScZn2", "space_group": "P6/mmm", "share_of_atoms": 0.375, "formation_energy_eV_per_atom": -0.407, "structure_is_by_analogy": true}, {"formula": "ScZn", "space_group": "Pm-3m", "share_of_atoms": 0.25, "formation_energy_eV_per_atom": -0.407, "structure_is_from": "the Materials Project"}], "energy_above_that_mixture_meV_per_atom": 18}, "notes_on_the_results": {"notes": ["The values with spin–orbit coupling rest on a further run, with no atom moved and the spins started along c. All the others leave it out. The coupling's change in the states at the Fermi level is only rough, above all near a band's edge, since its tetrahedra aren't corrected for the bands' curvature.", "The hull is built from a list of measured and predicted phases of these elements, in the same method. Most of those were relaxed by a learned potential and then loosely by DFT, which in a few left the potential's cell as it was. Unlike the crystal, the competing phases and elements weren't searched for opposed orders of spins that no one atom holds, which could lower some of them.", "Each spin is spread over several atoms or lies between them. The spin density's absolute value adds up to 0.46 μB per formula unit, and the moments within atomic spheres, without their signs, to 0.24. The state that counts as parallel spins has a net moment of 0.30 μB per formula unit. DFT often gives a metal weak moments that the real one lacks, so this one's may not be real."]}, "run_times": {"relaxation_and_ground_state": ["The learned potential PET-MAD, first guess at the structure, which DFT may not use (4 atoms): 19 s on 4 vCPUs (AMD EPYC).", "r²SCAN single point, 10 runs: from 5 s (4 atoms, 432 k-points, light settings) to 27 s (8 atoms, 256 k-points, spin-polarised, light settings) on 4 vCPUs (AMD EPYC), summing to 2.0 min.", "r²SCAN relaxation (4 atoms, 512 k-points, spin-polarised, 4 steps): 19 s on 4 vCPUs (AMD EPYC).", "r²SCAN relaxation, 2 runs (4 atoms, 2,744 k-points): 10 s (5 steps) and 20 s (spin-polarised, 4 steps) on 16 vCPUs (AMD EPYC).", "r²SCAN single point, 9 runs (spin-polarised): from 6 s (4 atoms, 196 k-points, light settings) to 14 min (8 atoms, 3,528 k-points) on 4 vCPUs (Intel Xeon), summing to 23 min.", "r²SCAN single point (8 atoms, 3,528 k-points, spin-polarised): 2.8 min on 16 vCPUs (Intel Xeon).", "r²SCAN relaxation (8 atoms, 1,372 k-points, spin-polarised, 4 steps): 41 s on 16 vCPUs (Intel Xeon).", "r²SCAN single point with band energies (8 atoms, 1,372 k-points, bands at 270 k-points, spin-polarised): 4.6 min on 4 vCPUs (Intel Xeon).", "r²SCAN single point with density of states (8 atoms, 162 k-points, 1,296-point k-mesh for the density of states, spin-polarised): 49 s on 4 vCPUs (Intel Xeon).", "r²SCAN+SOC single point with density of states (8 atoms, 162 k-points, 1,296-point k-mesh for the density of states): 13 min on 4 vCPUs (Intel Xeon).", "Together these used 4.0 vCPU-hours."]}}